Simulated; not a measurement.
{"formula": "Li(O2)4", "space_group": "P2/m", "property": "magnetic ground state among collinear orders", "method": {"name": "r²SCAN+rVV10", "program": "dft", "known_error": "On oxides and halides that come out as metals without a U in our tests, it told rightly whether a magnet has a net moment or is an antiferromagnet in 25 of 44, and gave moments to 32 of 38 that have no magnetic order. Its competing phases and elements may have used one too. Put on one zero, their energies agreed within 0.13 meV per atom in nine of ten, but about one magnetic run in fifty ended in another state."}, "notes": ["The moments are spins alone, and a site's is that within a sphere whose radius is about 0.4 of its atom's shortest bond.", "A label such as O1 counts that element's sites, in the structure's order.", "r²SCAN+rVV10 can give a metal moments that are too large, or that the real one lacks, and can choose the wrong order."], "caution": "Some of these results are doubtful; see the notes after them.", "structure": {"cell": {"a": 4.127, "b": 5.707, "c": 4.862, "beta": 113.87}, "sites": [["Li", "1a", 0, 0, 0], ["O", "2m", 0.3346, 0, 0.4492], ["O", "2n", 0.3407, 0.5, 0.4442], ["O", "4o", 0.3366, 0.2509, 0.9455]], "relaxed_in": "r²SCAN+rVV10", "starting_structure": "a calculated one from the Alexandria database"}, "values": {"magnetic_order": "antiferromagnetic", "kind_of_order_is_decided_in_this_method": false, "net_moment_μB_per_formula_unit": 0.0, "site_moments_μB": {"O1": [0.46, -0.46], "O2": [0.52, -0.52], "O3": [0.49, -0.49]}, "list_of_orders": [{"order": "the ground state's order (spins opposed in none of the O1–O3 pairs at 2.80 Å, all of the O2–O3 pairs at 2.81 Å and all of the O1–O1 pairs at 3.00 Å)", "energy_meV_per_magnetic_atom": -53}, {"order": "spins opposed in none of the O1–O3 pairs at 2.80 Å, all of the O2–O3 pairs at 2.81 Å and none of the O1–O1 pairs at 3.00 Å", "energy_meV_per_magnetic_atom": -52}, {"order": "spins opposed in half of the O1–O3 pairs at 2.80 Å, all of the O2–O3 pairs at 2.81 Å and all of the O1–O1 pairs at 3.00 Å", "energy_meV_per_magnetic_atom": -34}, {"order": "parallel spins", "energy_meV_per_magnetic_atom": 0}]}, "ground_state": {"method": "r²SCAN+rVV10", "program": "dft", "energy_above_hull_meV_per_atom": 51}, "notes_on_the_results": {"notes": ["By their coarse meshes of k-points, the list's energies can be several meV off.", "The crystal's relaxation began in space group P1 with 9 atoms in the primitive cell, and ended within 0.03 Å of the higher symmetry of space group P2/m.", "Another structure of this formula, one from the Materials Project in space group R-3m, lies 7 meV per atom below the crystal.", "The magnetic order is undecided, since the lowest states are too close to rank with confidence. One of them has a net moment of 3.0 μB per formula unit, and the values are for another. Spins are parallel out to 1.25 Å, and opposed in all of the O2–O3 pairs at 2.81 Å and in all at 2.83 Å.", "This is the lowest state found from 55 collinear starts. The list's distances and energies, per O, are from rougher runs with fewer k-points, on one structure close to the final one. With the two compared states relaxed and with the full k-points, this state lies 11.0 meV per O below the state that parallel spins led to. Some spins of a parallel start turned over by themselves, so there is no relaxed parallel state to compare with. The list leaves out further states, from −32 up.", "The crystal's O₂ or O₃ groups have unpaired electrons, which r²SCAN+rVV10 spreads into a band. The superoxides of K, Rb and Cs are really insulators (Kováčik et al., 2012, arXiv:1206.1423), and this crystal may well be one too."]}}